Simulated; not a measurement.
{"formula": "CoCu7", "space_group": "Fm-3m", "property": "magnetocrystalline anisotropy and orbital moments", "method": {"name": "r²SCAN with spin–orbit coupling, in the projected form, by second variation, summed by tetrahedra", "program": "dft", "known_error": "On 20 ferromagnetic metals in our tests, given their measured structures and orders, it had the measured easy direction for 16 and the anisotropy constant within a factor of two for 10, but another order can reverse its sign. r²SCAN has no unique form for spins that can tilt. On 60 random magnets with small cells, in the DFT code but with smearing, older PAW data and coarser k-meshes, the spin–orbit part in its multicollinear form, which we trust less, differed from the projected form's by a median of 21%, and had the other sign for 6. In the projected form, second variation came within 10% of self-consistent runs for 56 of the 58 of those that had both."}, "notes": ["The anisotropy is for 0 K, and includes the dipolar energy. We haven't tested the orbital moments against measurements.", "The remaining notes are on the crystal's structure and ground state.", "r²SCAN puts the magnetic metals Cr, Fe and Co too low in energy beside many of their compounds, so one that has been made can seem unstable, most of all where that element is among its competing phases.", "r²SCAN can give a metal moments that are too large, or that the real one lacks, and can choose the wrong order."], "values": {"anisotropy_constant_MJ_per_m3": 0.1, "anisotropy_energy_meV_per_magnetic_atom": 0.059, "easy_axis": "c", "direction_is_clear_of_the_k_point_error": true, "orbital_moments_μB": {"spins along c": {"Co": 0.074}, "spins along a": {"Co": 0.075}}}, "structure": {"cell": {"a": 7.167}, "sites": [["Co", "4a", 0, 0, 0], ["Cu", "4b", 0.5, 0.5, 0.5], ["Cu", "24d", 0, 0.25, 0.25]], "relaxed_in": "r²SCAN", "starting_structure": "a calculated one from the Alexandria database"}, "ground_state": {"method": "r²SCAN", "program": "dft", "energy_above_hull_meV_per_atom": 66, "magnetic_order": "antiferromagnetic"}, "notes_on_the_results": {"notes": ["In the calculated order, spins are opposed in 2/3 of the Co–Co pairs at 5.07 Å and in none at 7.17 Å. The real crystal's pattern can be another.", "Spin–orbit coupling is added to the collinear state by second variation. In r²SCAN the spin moments within atomic spheres are Co ±1.86 μB.", "The easy axis is c. Spins at right angles to it, along a, cost 0.059 meV per magnetic atom more, so K = 0.102 MJ/m³, to within about 0.010 from the k-points and how they are summed. The order has less symmetry than the crystal, and this is for the domain whose spins are reversed by the shortest step along [011] and kept by that along [110].", "In meV per magnetic atom, the energy along a less that along c is made of +0.062 from spin–orbit coupling in second variation with smearing, +0.004 from removing the smearing and −0.007 from the dipolar fields between the atoms (without a sample's shape). Half the change in each element's spin–orbit energy is Co +0.003, Cu +0.059. That splits what two elements cause together equally between them, and would add up to the first part if second order were exact.", "Orbital moments are means over a site's atoms, projected on orthogonalised (Löwdin) atomic orbitals, in second variation, and positive where parallel to the atom's spin.", "The dipolar part is summed over the spin density of the run without spin–orbit coupling. It leaves out each atom's field on itself, taking an atom to be all the points that lie nearest to it.", "In its projected form, r²SCAN sees the spin density only along the direction that is being tested, so a tilt of the spins away from that direction has no exchange field.", "The finest k-mesh has 1,728 points. The directions' energies are summed on it by tetrahedra, which have no smearing but converge more slowly with the k-mesh. The density, the spin and orbital moments and the elements' shares have a Gaussian smearing of 0.1 eV. The PAW data and the cutoff, of 561 eV, are the defaults of the DFT code."]}, "run_times": {"this_property": ["r²SCAN single point (16 atoms, 216 k-points, spin-polarised): 22 s on 8 vCPUs (Intel Xeon).", "NumPy and SciPy, dipolar sum over the spin density: 6 s on 8 vCPUs (Intel Xeon).", "r²SCAN single point with force-theorem magnetic anisotropy, continued from the converged state (16 atoms, 216 k-points, 1,728-point k-mesh for the non-self-consistent bands, spin-polarised): 5.5 min on 8 vCPUs (Intel Xeon).", "Together these used 47 vCPU-minutes."]}}